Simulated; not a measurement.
{"formula": "LiCuZrTe3", "space_group": "C2/m", "property": "electric field gradients and quadrupole couplings", "method": {"name": "r²SCAN+rVV10", "program": "dft", "known_error": "In our tests on 74 crystals, 83 quadrupole couplings of various elements lay typically 10% from the measured ones, and within 25% four times in five, though small ones can be far off."}, "notes": ["The gradients are for atoms at rest. Vzz is the tensor's principal value of largest size. A coupling is the size of eQVzz/h, for the isotope's tabulated quadrupole moment Q (Stone, IAEA, INDC(NDS)-0833, 2021). A site's number counts its element's sites in the structure's order.", "Spin–orbit coupling is left out, which can move the gradients at and beside Te. In our tests it moved some heavy elements' by next to nothing, and Bi's in Bi₂Se₃ by over half.", "The remaining notes are on the crystal's structure and ground state.", "The ground state's two gaps alone don't show whether spin–orbit coupling has inverted the bands.", "r²SCAN+rVV10 puts Cu's and Ag's filled d levels too high, so such a compound's gap is typically 0.6 to 1.1 eV too narrow, and can close.", "With spin–orbit coupling a gap in r²SCAN+rVV10 is usually too narrow, unless the bands are inverted, so it needn't be nearer the real one than the gap without."], "values": {"sites": {"Li": {"Vzz_1e21_V_per_m2": -0.118, "asymmetry": 0.2, "isotope": "7Li", "quadrupole_coupling_size_MHz": 0.114, "highest_NQR_line_MHz": 0.057}, "Cu": {"Vzz_1e21_V_per_m2": 3.92, "asymmetry": 0.38, "Vzz_axis": "at 29° to its shortest bond (to Te)", "isotope": "63Cu", "quadrupole_coupling_size_MHz": 20.8, "highest_NQR_line_MHz": 10.7}, "Zr": {"Vzz_1e21_V_per_m2": -4.79, "asymmetry": 0.17, "isotope": "91Zr", "quadrupole_coupling_size_MHz": 20.4, "highest_NQR_line_MHz": 6.08}, "Te1": {"Vzz_1e21_V_per_m2": -18.5, "asymmetry": 0.52}, "Te2": {"Vzz_1e21_V_per_m2": -4.36, "asymmetry": 0.32}, "Te3": {"Vzz_1e21_V_per_m2": 15.7, "asymmetry": 0.68}}}, "structure": {"cell": {"a": 20.565, "b": 4.082, "c": 7.452, "beta": 91}, "sites": [["Li", "4i", 0.1936, 0, 0.459], ["Cu", "4i", 0.4591, 0, 0.8614], ["Zr", "4i", 0.1467, 0, 0.0435], ["Te", "4i", 0.0683, 0, 0.3383], ["Te", "4i", 0.2626, 0, 0.7825], ["Te", "4i", 0.4111, 0, 0.179]], "relaxed_in": "r²SCAN+rVV10", "starting_structure": "a calculated one, made by putting other elements into a structure from the Materials Project or the Crystallography Open Database and relaxing it with the learned potential PET-OMat"}, "ground_state": {"method": "r²SCAN+rVV10", "program": "dft", "energy_above_hull_meV_per_atom": 31, "magnetic_order": "none"}, "notes_on_the_results": {"notes": ["By Löwdin's projections, Cu's d orbitals hold 9.77 electrons, and dxy + dx²−y² − (dxz + dyz)/2 − dz² is +0.06, with z along the axis of Vzz. These counts move charge from anions to cations, so they compare only between sites with like neighbours, and to about 0.03 electron. A positive imbalance makes Vzz more positive, but uneven p orbitals, which aren't counted, often outweigh it."]}, "run_times": {"this_property": ["r²SCAN+rVV10 single point with electric field gradients (12 atoms, 120 k-points): 15 s on 16 vCPUs (Intel Xeon).", "r²SCAN+rVV10 single point (12 atoms, 120 k-points): 12 s on 16 vCPUs (AMD EPYC).", "Together these used 7.2 vCPU-minutes."]}}